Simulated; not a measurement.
{"formula": "Sr2YCu2GaO7", "space_group": "Ima2", "property": "effective masses", "method": {"name": "r²SCAN without spin–orbit coupling or phonons, as the bare bands' conductivity masses, averaged over each edge's carriers at 300 K", "program": "The DFT code and BoltzTraP2 26.3.1", "known_error": "We have no test on magnets, whose masses depend strongly on the functional."}, "notes": ["A carrier's mass is the harmonic mean over directions.", "The distance to the next band is the least at one k-point, among the states within 0.1 eV of the edge.", "The moments are held in their order, which a real crystal may have lost at 300 K. Another order, even of nearly the same energy, can halve or double a heavy mass.", "Values are capped at 50 mₑ. A heavier mass is only rough, and the interpolation's noise can make it far too light.", "Coordinates of k are in the reciprocal axes of the conventional cell.", "The remaining notes are on the crystal's structure and ground state.", "r²SCAN can choose the wrong magnetic order, or give one to a crystal that really has none."], "caution": "Some of these results are doubtful; see the notes after them.", "structure": {"cell": {"a": 22.906, "b": 5.462, "c": 5.369}, "sites": [["Sr", "8c", 0.1508, 0.0151, 0], ["Y", "4a", 0, 0, 0.0026], ["Cu", "8c", 0.0712, 0.5007, 0.0028], ["Ga", "4b", 0.25, 0.57, 0.9599], ["O", "4b", 0.25, 0.6168, 0.6095], ["O", "8c", 0.062, 0.2475, 0.2505], ["O", "8c", 0.0643, 0.7484, 0.2546], ["O", "8c", 0.176, 0.0413, 0.524]], "relaxed_in": "r²SCAN", "starting_structure": "a calculated one from the Materials Project"}, "values": {"electron_mass_mₑ": 1.0, "electron_masses_by_direction_mₑ": {"along c": 0.7, "along b": 0.7, "along a": 44}, "electron_density_of_states_mass_mₑ": 2.1, "effective_density_of_conduction_states_at_300_K_per_cm3": 7.8e+19, "conduction_bottom_at": "zone-boundary point k = (0, 0.5, 0.5)", "distance_to_the_next_conduction_band_of_its_spin_eV": 0.0, "hole_mass_mₑ": 0.58, "hole_masses_by_direction_mₑ": {"along b": 0.32, "along c": 0.49, "along a": "over 50"}, "hole_density_of_states_mass_mₑ": 2.3, "effective_density_of_valence_states_at_300_K_per_cm3": 8.6e+19, "valence_top_at": "near k = (0.03, 0.48, 0.01)", "distance_to_the_next_valence_band_of_its_spin_eV": 0.0}, "ground_state": {"method": "r²SCAN", "program": "dft", "energy_above_hull_meV_per_atom": 0, "magnetic_order": "antiferromagnetic"}, "notes_on_the_results": {"notes": ["Holes, whose edge lies at a point near k = (0.03, 0.48, 0.01): 0.32 mₑ along b, 0.49 along c and over 790 along a, with a harmonic mean of 0.58. Their density-of-states mass, with all bands and valleys, is 2.28 mₑ. At the edge's own wavevector, the next band of its spin lies 0.02 eV lower. Among the states within 0.1 eV of the edge, that vertical distance falls to zero.", "The gap of these bands, 0.47 eV, is well under HSE06's, 2.78, but HSE06 can overstate the gaps of such compounds, so either may be the nearer.", "The remaining notes are on the crystal's structure and ground state.", "Without a U, the gap in r²SCAN of a compound with moments on an open d shell can be several times too narrow."]}, "run_times": {"this_property": ["r²SCAN single point with band energies, 7 runs (26 atoms, 147 k-points, spin-polarised): from 99 s (bands at 1 k-point) to 4.7 min (bands at 320 k-points) on 16 vCPUs (AMD EPYC), summing to 24 min.", "BoltzTraP2, band interpolation and Boltzmann transport (26 atoms, 8 bands, 840 irreducible k-points): 27 s on 4 vCPUs (Intel Xeon).", "Together these used 6.3 vCPU-hours."]}}